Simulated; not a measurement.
{"formula": "CrFeCo2", "space_group": "Imm2", "property": "magnetic ground state among collinear orders", "method": {"name": "r²SCAN", "program": "dft", "known_error": "On metals of V to Ni other than oxides and halides in our tests, it told rightly whether a magnet has a net moment or is an antiferromagnet in 82 of 96, made strong magnets' net moments 14% too large on average, and gave moments to 13 of 22 that have no magnetic order. Its competing phases and elements may have used any of our builds. Put on one zero, their energies agreed within 0.13 meV per atom in nine of ten, but about one magnetic run in fifty ended in another state."}, "notes": ["The moments are spins alone, and a site's is that within a sphere whose radius is about 0.4 of its atom's shortest bond.", "A label such as Co1 counts that element's sites, in the structure's order.", "r²SCAN puts the magnetic metals Cr, Fe and Co too low in energy beside many of their compounds, so one that has been made can seem unstable, most of all where that element is among its competing phases.", "Plain r²SCAN's moments in the antiferromagnetic metals that we tested were about right where the measured ones are large, but 1 to 2 μB too high where those are about 2 μB or less. Plain r²SCAN also gives moments, small or large, to many metals that have no magnetic order."], "caution": "Some of these results are doubtful; see the notes after them.", "structure": {"cell": {"a": 2.921, "b": 3.993, "c": 7.96}, "sites": [["Cr", "2a", 0, 0, 0], ["Fe", "2b", 0, 0.5, 0.246], ["Co", "2a", 0, 0, 0.504], ["Co", "2b", 0, 0.5, 0.7534]], "relaxed_in": "r²SCAN", "starting_structure": "a calculated one from the Alexandria database"}, "values": {"magnetic_order": "antiferromagnetic", "kind_of_order_is_decided_in_this_method": false, "net_moment_μB_per_formula_unit": 0.0, "site_moments_μB": {"Cr": [2.33, -2.33], "Fe": [2.92, -2.92], "Co1": [1.58, -1.58], "Co2": [1.65, -1.65]}, "list_of_orders": [{"order": "the ground state's order (spins opposed in none of the Co1–Fe pairs at 2.42 Å, all of the Co1–Co2 pairs at 2.47 Å, none of the Co1–Cr pairs at 2.47 Å and none of the Co2–Fe pairs at 2.47 Å)", "energy_meV_per_magnetic_atom": -27}, {"order": "parallel spins (1.9 μB on Cr)", "energy_meV_per_magnetic_atom": 0}, {"order": "Cr opposed to Fe and Co (spins opposed in none of the Co1–Fe pairs at 2.42 Å, none of the Co1–Co2 pairs at 2.47 Å, all of the Co1–Cr pairs at 2.47 Å and none of the Co2–Fe pairs at 2.47 Å)", "energy_meV_per_magnetic_atom": 26}, {"order": "spins opposed in all of the Co1–Fe pairs at 2.42 Å, none of the Co1–Co2 pairs at 2.47 Å, all of the Co1–Cr pairs at 2.47 Å and none of the Co2–Fe pairs at 2.47 Å", "energy_meV_per_magnetic_atom": 105}, {"order": "Cr and Co opposed to Fe (spins opposed in all of the Co1–Fe pairs at 2.42 Å, none of the Co1–Co2 pairs at 2.47 Å, none of the Co1–Cr pairs at 2.47 Å and all of the Co2–Fe pairs at 2.47 Å)", "energy_meV_per_magnetic_atom": 182}]}, "ground_state": {"method": "r²SCAN", "program": "dft", "energy_above_hull_meV_per_atom": 232}, "notes_on_the_results": {"notes": ["By their coarse meshes of k-points, the list's energies can be several meV off.", "The crystal's relaxation began in space group I-4m2 with 4 atoms in the primitive cell, and didn't keep that symmetry.", "The magnetic order is undecided, since the lowest states are too close to rank with confidence. One of them has a net moment of 2.4 μB per formula unit, and the values are for another. Spins are parallel out to 2.42 Å, and opposed in all of the Co1–Co2 pairs at 2.47 Å and in none of the Co1–Cr pairs at 2.47 Å. The spins form (001) layers 2.0 Å apart, two up and two down.", "This is the lowest state found from 49 collinear starts. The list's distances and energies, per Cr or Fe or Co atom, are from rougher runs with fewer k-points, on one structure close to the final one. With the two compared states relaxed and with the full k-points, this state lies 0.6 meV per Cr or Fe or Co atom below the state that parallel spins led to. Some spins of a parallel start turned over by themselves, so there is no relaxed parallel state to compare with. In the list, the lowest state with parallel spins has a net 8.0 μB per formula unit, and the compared run has 2.4. The list leaves out further states, from +111 up."]}}